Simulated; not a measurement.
{"formula": "CsF", "space_group": "Fm-3m", "property": "a U for most anions' p and metals' d shells, and the gap", "method": {"name": "ACBN0, starting from the crystal as relaxed in r²SCAN", "program": "Octopus 16.4; Quantum ESPRESSO 7.5", "run_in": "PBEsol+U by ACBN0", "as_run": ["Octopus calculated a U, less its J, for each shell below, from its own orbitals and occupations by ACBN0, self-consistently in PBEsol, without spin or spin–orbit coupling and with no atom moved."], "by_quantity": ["band gap: PBEsol with ACBN0's U's"], "in_general": "ACBN0 gives most anions' p shells and most metals' filled or filling d shells a U, from their Hartree–Fock energy, self-consistently in PBEsol without spin–orbit coupling. Its orbitals aren't orthogonalised, which can change gaps by 1 eV. A magnet starts from its ground state's order, and its orbitals' states aren't searched. On 67 crystals, four magnetic, our tests missed measured gaps by 0.5 eV on average, and by up to 2.4. Octopus calculates the U's and the bands, and Quantum ESPRESSO checks the gap with the same U's. Our own scripts read the gaps from them."}, "notes": ["Octopus calculated a U, less its J, for each shell below, from its own orbitals and occupations by ACBN0, self-consistently in PBEsol, without spin or spin–orbit coupling and with no atom moved.", "Hubbard U: F 2p 6.86 eV. No other shell gets one. A state counts towards a U by its share on that shell, so the U is smaller, often by half, where the shell's band mixes with another.", "The band edges were sought on the k-mesh, and at the ground state's own edges and nearest valleys."], "structure": {"cell": {"a": 6.012}, "sites": [["Cs", "4a", 0, 0, 0], ["F", "4b", 0.5, 0.5, 0.5]], "relaxed_in": "r²SCAN", "starting_structure": "a measured one from the Crystallography Open Database"}, "values": {"band_gap_by_ACBN0_in_eV": 7.47, "mean_U_of_the_most_electronegative_anion's_p_shell_by_ACBN0_in_eV": 6.9}, "notes_on_the_results": {"notes": ["Band gap: those U's give 7.47 eV (Quantum ESPRESSO, which checks it, gives 7.47 eV). It is indirect, and the least direct one is 7.81 eV. In plain PBEsol, on the same structure, the gap is 5.31 eV."]}, "run_times": {"this_calculation": ["Octopus, PBEsol ACBN0 self-consistent DFT+U ground state with a second run without U (2 atoms, 4×4×4 k-mesh, 26×26×26 real-space grid): 1.8 min on 16 vCPUs (Intel Xeon)."]}}